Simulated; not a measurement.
{"material": "amorphous SiO₂/largely crystalline HfO₂ with an oxide layer of 75% P and 25% Po", "family": "dipole layers between amorphous silica and largely crystalline hafnia", "design": {"dopant": "P", "codopant": "Po", "share": 25}, "added_cations_1e14_per_cm2": {"P": 5.44, "Po": 1.81}, "method": "Learned potentials made this structure. NEP89 quenched the two films, and PET-MAD relaxed them, and then, with every mass set to 25 u, melted the middle of the stack at 5000 K, held it at 3200 K for 4.5 ps, cooled it to 1400 K in 9 ps and then to 100 K, and relaxed it. r²SCAN at 500 eV (PAW, Γ point, dipole correction) then relaxed it for up to 12 steps, towards 0.12 eV/Å. Atoms tagged 0 stayed where the potentials put them, and those tagged 2 moved as one body. The undoped stacks' and crystalline oxides' values were calculated beforehand in the DFT code, with the same PAW files. A threshold shift is the vacuum step of a blank, which is the same stack with a layer of HfO₂, less this stack's. In trials with P alone, no chain of bonds joined the silica to the hafnia in 3 of 16 cells. The shift of such a cell is that of two separate faces with the oxide between them, and not of a bonded gate stack.", "check_against_measurements": "This method missed its check: for six elements, differences between mean shifts were 0.32 V off, where 0.25 was allowed and predicting no change gives 0.44. That supports a large change's direction, and not its size. The other quantities are unchecked. No measured shift was compared for P. No measured shift was compared for Po.", "limits": "There is no silicon channel, gate metal or fixed charge, and the layer was put at the interface by hand. The potentials have no explicit long-range electrostatics. PET-MAD's energies favour large dipoles more than r²SCAN's do, so it probably exaggerates differences between layers. The slab's free faces can set its gap. The melt's height is fixed by an assumed volume for each oxide, which the added thickness mostly repeats.", "note": "This is one small glass. Its step scatters from glass to glass by 0.6 to 1.2 V, depending on the layer, so only the mean of many is a prediction. A state's shares are as the DFT code divides it among the atoms, and another division would give other shares.", "zero_of_the_shifts": "The blank only adds HfO₂ to HfO₂, which should shift nothing, yet its vacuum step lies 0.26 ± 0.05 V from that of the stack with no layer, for an unknown cause. So the zero of these shifts is unsure by about that much, and those from the blank were mostly more negative than the measured ones.", "threshold_shift_of_all_cells_V": {"mean": -1.216, "standard_error": 0.086, "cells": 121, "mean_from_the_stack_with_no_layer": -0.967}, "left_out_of_the_mean_because": "the gap was under 0.2 eV", "r2SCAN": {"vacuum_step_hafnia_less_silica_eV": -4.004, "slab_gap_eV": 0.192, "highest_filled_state_shares": {"Si": 0.06, "O": 0.94, "Hf": 0.0, "P": 0.0, "Po": 0.0}, "lowest_empty_state_shares": {"Si": 0.0, "O": 0.45, "Hf": 0.2, "P": 0.0, "Po": 0.34}, "threshold_shift_V": 1.699, "largest_force_left_eV_per_angstrom": 0.259, "dopants": {"P": {"effective_coordination_number": 3.85, "oxygen_bond_angstrom": 1.537, "share_of_its_oxygens_on_Si": 0.3, "share_of_its_oxygens_on_Hf": 0.39}, "Po": {"effective_coordination_number": 3.96, "oxygen_bond_angstrom": 2.089, "share_of_its_oxygens_on_Si": 0.22, "share_of_its_oxygens_on_Hf": 0.33}}, "Si_O_Si_bridges": 41, "oxygens_on_one_Si": 14, "O_O_bonds": 0}, "structure_from_the_learned_potentials": {"cell_angstrom": [10.5, 10.5, 30.0], "elements": "Si O Si Si Si O O Si O O Si O O O O O Si O Si O O O O Si O Si Si O O O O Si O O O Si Si Si O O O Si Si Si Si O Si O O O O O O Si O O Si O O O O O O O O O Si O O Si O O Hf Hf O O O O Hf O Hf O O O O O O O Hf O O O O Hf Hf O O O Hf Hf O O Hf Hf O O O Hf O O O O O O O Hf Hf O Hf O O O O O O O O Hf O Hf O Hf Hf O O Hf O Hf O Hf O Hf Hf O O O P O Po O P O O O O O O P P O O O O O O Po O O P O P", "tags": "000101000001100001110101011000110100001110110110101011000011010011101011212221211122111211212222122122212211221122212211112211121211211221221111111111111111111111111111111", "positions_angstrom": [[4.517, 4.554, 6.136], [3.075, 4.313, 6.829], [4.161, 9.939, 6.153], [4.416, 6.317, 17.031], [8.043, 7.101, 6.218], [4.252, 0.374, 10.166], [4.951, 3.144, 5.479], [3.866, 0.668, 8.634], [1.1, 3.578, 8.496], [8.564, 9.489, 8.584], [5.426, 1.963, 6.496], [9.775, 0.318, 10.624], [9.921, 10.471, 13.223], [9.339, 2.092, 8.224], [1.422, 2.11, 6.388], [8.844, 5.83, 5.622], [1.598, 0.598, 6.969], [8.153, 8.728, 10.969], [4.419, 1.803, 13.145], [3.122, 5.68, 16.313], [9.036, 8.365, 6.28], [4.006, 5.625, 11.623], [6.899, 2.22, 7.062], [10.437, 6.568, 13.047], [2.257, 0.732, 8.447], [4.285, 6.887, 10.617], [9.333, 9.358, 10.034], [7.51, 6.721, 7.716], [4.508, 1.939, 7.85], [8.569, 0.456, 6.327], [2.715, 7.238, 10.058], [1.568, 8.081, 10.855], [5.689, 4.797, 7.242], [1.784, 4.266, 11.292], [2.621, 10.382, 5.933], [6.006, 6.187, 8.015], [9.541, 4.578, 6.337], [8.461, 1.982, 6.842], [6.699, 6.89, 11.996], [5.417, 6.378, 9.536], [0.178, 8.421, 10.034], [9.264, 9.726, 7.117], [3.42, 4.108, 11.278], [3.845, 9.842, 11.354], [1.624, 3.633, 6.943], [3.606, 3.024, 12.545], [9.713, 1.078, 12.049], [5.227, 0.574, 5.681], [7.322, 9.002, 13.313], [0.638, 4.596, 6.078], [4.018, 3.51, 9.957], [5.017, 7.252, 7.294], [2.248, 9.49, 11.33], [7.157, 6.28, 16.882], [9.304, 4.631, 7.971], [4.519, 5.859, 5.144], [5.155, 7.275, 5.667], [0.322, 10.137, 7.162], [10.335, 4.982, 12.792], [7.564, 1.116, 14.524], [6.736, 7.377, 5.284], [1.11, 7.256, 12.206], [4.384, 8.617, 5.246], [4.37, 9.854, 7.792], [0.134, 6.983, 14.672], [9.816, 3.739, 10.425], [0.322, 3.831, 11.718], [8.979, 3.137, 5.821], [4.142, 0.279, 12.681], [10.008, 3.449, 8.856], [8.182, 1.672, 12.153], [10.457, 5.49, 16.599], [3.713, 2.707, 23.335], [1.987, 6.468, 20.728], [8.956, 1.296, 22.85], [3.715, 1.334, 24.81], [1.965, 3.824, 23.033], [3.691, 0.047, 20.36], [0.214, 2.71, 23.331], [9.104, 2.463, 19.362], [5.549, 1.27, 20.705], [1.836, 4.888, 18.792], [5.461, 1.296, 22.849], [3.71, 6.594, 24.78], [2.036, 2.47, 19.464], [0.332, 7.7, 21.056], [7.255, 2.418, 21.168], [1.968, 9.081, 23.021], [5.295, 6.441, 20.636], [0.222, 2.363, 21.273], [7.213, 4.155, 24.854], [0.364, 5.15, 21.042], [3.71, 4.152, 24.856], [0.216, 7.964, 23.302], [5.461, 5.302, 24.419], [8.962, 3.822, 23.039], [9.029, 7.914, 19.46], [3.719, 9.39, 24.84], [8.966, 0.04, 24.427], [0.197, 8.918, 19.105], [5.461, 3.822, 23.043], [0.215, 4.155, 24.848], [7.216, 7.961, 23.306], [3.679, 3.718, 19.404], [0.212, 6.594, 24.773], [5.459, 6.549, 22.827], [3.783, 2.418, 21.222], [8.951, 6.282, 20.691], [5.47, 9.079, 23.024], [1.965, 6.554, 22.823], [2.058, 8.098, 19.154], [5.484, 2.851, 19.337], [7.21, 1.336, 24.811], [0.217, 9.392, 24.84], [0.215, 1.336, 24.8], [8.886, 1.057, 20.762], [3.717, 7.962, 23.303], [7.21, 6.595, 24.782], [7.463, 3.705, 19.017], [3.616, 7.565, 21.28], [3.418, 2.972, 17.063], [8.443, 10.444, 18.687], [8.957, 6.551, 22.824], [7.22, 9.391, 24.845], [9.214, 4.945, 19.222], [4.607, 5.632, 18.542], [0.215, 10.404, 20.506], [1.965, 5.302, 24.412], [7.141, 7.614, 21.14], [7.21, 2.708, 23.336], [10.374, 7.994, 17.001], [7.165, 8.812, 19.466], [8.963, 5.302, 24.414], [6.002, 0.133, 18.668], [7.182, 10.384, 20.926], [5.468, 0.04, 24.428], [1.969, 1.298, 22.848], [0.254, 3.663, 19.671], [8.965, 9.079, 23.022], [1.968, 0.04, 24.425], [4.062, 7.905, 17.06], [1.989, 1.063, 20.828], [1.671, 4.508, 16.756], [5.168, 8.279, 19.552], [2.092, 1.048, 16.096], [3.677, 5.094, 20.842], [0.682, 1.171, 16.918], [4.614, 8.403, 11.257], [8.641, 9.916, 14.731], [6.982, 5.219, 20.405], [7.695, 7.916, 12.238], [0.596, 2.651, 17.378], [7.368, 4.787, 17.41], [2.043, 3.335, 15.081], [7.323, 2.02, 17.573], [9.055, 7.335, 12.775], [7.041, 7.418, 18.003], [7.264, 0.543, 17.746], [7.471, 2.259, 13.428], [10.035, 0.802, 16.044], [7.186, 10.121, 16.557], [4.085, 1.801, 14.821], [7.959, 3.542, 13.911], [5.736, 6.216, 16.092], [5.977, 2.197, 13.013], [3.734, 9.281, 18.495], [8.434, 6.758, 15.879], [0.246, 2.3, 12.296], [2.979, 2.325, 15.731], [0.94, 0.128, 18.028], [9.978, 6.848, 16.086]]}, "structure_after_r2SCAN": {"cell_angstrom": [10.5, 10.5, 30.0], "elements": "Si O Si Si Si O O Si O O Si O O O O O Si O Si O O O O Si O Si Si O O O O Si O O O Si Si Si O O O Si Si Si Si O Si O O O O O O Si O O Si O O O O O O O O O Si O O Si O O Hf Hf O O O O Hf O Hf O O O O O O O Hf O O O O Hf Hf O O O Hf Hf O O Hf Hf O O O Hf O O O O O O O Hf Hf O Hf O O O O O O O O Hf O Hf O Hf Hf O O Hf O Hf O Hf O Hf Hf O O O P O Po O P O O O O O O P P O O O O O O Po O O P O P", "tags": "000101000001100001110101011000110100001110110110101011000011010011101011212221211122111211212222122122212211221122212211112211121211211221221111111111111111111111111111111", "positions_angstrom": [[4.517, 4.554, 6.136], [3.075, 4.313, 6.829], [4.161, 9.939, 6.153], [4.552, 5.284, 16.913], [8.043, 7.101, 6.218], [4.24, 0.127, 10.122], [4.951, 3.144, 5.479], [3.866, 0.668, 8.634], [1.1, 3.578, 8.496], [8.564, 9.489, 8.584], [5.426, 1.963, 6.496], [9.824, 0.054, 10.643], [10.1, 10.185, 13.207], [9.339, 2.092, 8.224], [1.422, 2.11, 6.388], [8.844, 5.83, 5.622], [1.598, 0.598, 6.969], [8.242, 8.367, 10.844], [4.461, 1.435, 13.147], [3.191, 4.721, 16.26], [9.036, 8.365, 6.28], [4.084, 5.321, 11.581], [6.899, 2.22, 7.062], [10.392, 6.293, 12.977], [2.257, 0.732, 8.447], [4.256, 6.62, 10.613], [9.375, 9.151, 9.953], [7.51, 6.721, 7.716], [4.508, 1.939, 7.85], [8.569, 0.456, 6.327], [2.686, 6.914, 10.036], [1.533, 7.809, 10.742], [5.689, 4.797, 7.242], [1.876, 4.038, 11.533], [2.621, 10.382, 5.933], [6.006, 6.187, 8.015], [9.541, 4.578, 6.337], [8.461, 1.982, 6.842], [6.744, 6.6, 11.947], [5.418, 6.252, 9.53], [0.182, 8.169, 9.875], [9.264, 9.726, 7.117], [3.51, 3.758, 11.393], [3.779, 9.592, 11.254], [1.624, 3.633, 6.943], [3.801, 2.848, 12.843], [9.826, 0.809, 12.058], [5.227, 0.574, 5.681], [7.3, 8.861, 13.078], [0.638, 4.596, 6.078], [3.954, 2.892, 10.201], [5.017, 7.252, 7.294], [2.186, 9.22, 11.208], [7.29, 5.233, 16.728], [9.304, 4.631, 7.971], [4.519, 5.859, 5.144], [5.155, 7.275, 5.667], [0.322, 10.137, 7.162], [10.243, 4.717, 12.778], [7.836, 0.716, 14.657], [6.736, 7.377, 5.284], [1.005, 7.013, 12.101], [4.384, 8.617, 5.246], [4.37, 9.854, 7.792], [0.161, 6.574, 14.631], [9.878, 3.626, 10.444], [0.377, 3.6, 11.726], [8.979, 3.137, 5.821], [3.981, -0.003, 12.618], [10.008, 3.449, 8.856], [8.305, 1.387, 12.282], [10.634, 4.76, 16.342], [3.812, 1.518, 23.226], [2.085, 5.316, 20.601], [9.056, 0.107, 22.741], [3.814, 0.146, 24.7], [2.065, 2.636, 22.924], [3.773, -1.063, 20.222], [0.314, 1.521, 23.222], [9.19, 1.402, 19.309], [5.642, 0.158, 20.592], [1.893, 3.936, 18.772], [5.561, 0.107, 22.74], [3.81, 5.406, 24.671], [2.164, 1.474, 19.44], [0.456, 6.56, 20.931], [7.337, 1.272, 21.086], [2.067, 7.893, 22.912], [5.396, 5.342, 20.502], [0.322, 1.22, 21.169], [7.313, 2.966, 24.745], [0.426, 4.026, 20.997], [3.809, 2.964, 24.746], [0.316, 6.776, 23.192], [5.561, 4.114, 24.31], [9.061, 2.633, 22.93], [9.119, 6.854, 19.426], [3.819, 8.202, 24.73], [9.066, -1.149, 24.318], [0.295, 7.838, 19.06], [5.561, 2.634, 22.934], [0.315, 2.966, 24.739], [7.316, 6.772, 23.196], [3.82, 2.646, 19.268], [0.312, 5.406, 24.664], [5.558, 5.361, 22.718], [3.901, 1.264, 21.127], [9.041, 5.165, 20.577], [5.57, 7.89, 22.915], [2.065, 5.366, 22.714], [2.168, 7.029, 19.025], [5.603, 1.772, 19.248], [7.31, 0.148, 24.702], [0.317, 8.204, 24.73], [0.315, 0.147, 24.691], [8.968, -0.064, 20.656], [3.817, 6.773, 23.194], [7.31, 5.406, 24.673], [7.588, 2.647, 18.847], [3.701, 6.43, 21.158], [3.519, 2.153, 17.105], [8.542, 9.367, 18.59], [9.057, 5.362, 22.715], [7.319, 8.203, 24.736], [9.356, 3.886, 19.076], [4.724, 4.588, 18.436], [0.269, 9.276, 20.485], [2.064, 4.114, 24.303], [7.224, 6.482, 21.034], [7.31, 1.52, 23.227], [10.377, 7.163, 17.034], [7.259, 7.715, 19.36], [9.062, 4.114, 24.305], [6.112, -0.955, 18.548], [7.271, 9.258, 20.833], [5.568, -1.148, 24.319], [2.069, 0.11, 22.739], [0.351, 2.572, 19.607], [9.065, 7.891, 22.913], [2.068, -1.148, 24.316], [4.281, 6.882, 16.95], [2.079, -0.036, 20.692], [1.693, 3.648, 16.73], [5.262, 7.207, 19.471], [2.342, 0.142, 16.216], [3.811, 3.976, 20.738], [0.905, 0.201, 17.003], [4.543, 8.14, 11.268], [8.741, 9.413, 14.496], [7.104, 4.105, 20.273], [7.701, 7.67, 12.122], [0.713, 1.691, 17.429], [7.562, 3.744, 17.249], [2.025, 2.378, 15.162], [7.428, 0.957, 17.525], [9.024, 7.172, 12.89], [7.14, 6.312, 17.918], [7.372, -0.525, 17.641], [7.509, 1.824, 13.553], [10.31, -0.281, 16.137], [7.319, 9.157, 16.394], [4.226, 1.15, 14.859], [7.747, 3.164, 14.082], [5.858, 5.122, 15.973], [6.07, 1.494, 13.085], [3.835, 8.184, 18.386], [8.521, 5.89, 15.778], [0.312, 2.06, 12.27], [3.088, 1.485, 15.779], [1.198, -0.794, 18.167], [10.041, 6.124, 15.977]]}, "run_times": ["melt and quench of 2 cells with the learned potential PET-MAD, 64 runs (171 atoms): 2,550 to 6,141 s each on 4 vCPUs (AMD EPYC, Intel Xeon).", "r²SCAN relaxation, 126 runs (171 atoms): 370 to 3,231 s each on 16 vCPUs (AMD EPYC, Intel Xeon).", "HSE06 single point, 4 runs (171 atoms): 713 to 1,000 s each on 16 vCPUs (AMD EPYC)."]}